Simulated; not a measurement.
{"formula": "Sr2Sb2O7", "space_group": "Imma", "property": "barrier to an ion's migration", "of": {"ion": "O", "charge": -2, "mechanism": "vacancy", "path": "the easiest that leads in all three directions"}, "method": {"name": "r²SCAN in a supercell, on paths from nudged elastic bands in the learned potential PET-MAD", "program": "The DFT code, with UPET 0.3.1 and ASE 3.30 for the paths", "known_error": "For doubly charged ions in crystals without moments we have compared only four barriers with measurements, which plain r²SCAN missed by 0.1 to 0.3 eV, three of them too low."}, "notes": ["The barrier is the least energy, above the lowest form of one isolated vacancy, at which the hops that were found join into one network in three directions. The energy to make the vacancy, its binding to other defects, and zero-point motion are left out.", "The supercell has 88 atoms and repeats every 10.7 Å, with the crystal's lattice held. The vacancy is made by removing O²⁻, against a uniform background charge, so no polaron goes with it.", "The potential's own figures come from structures that the learned potential PET-MAD relaxed and DFT didn't. The potential was trained on r²SCAN, and has no notion of charge.", "Within one search, any second potential only recalculates the energies, with no atom moved, and its figures aren't given here.", "An element's sites are numbered in the order in which the structure lists them.", "The search follows a limited number of forms and hops, and can miss a lower path.", "Fixed settings of the search for hops, unless a run says otherwise: BFGS relaxes the defect's forms to 0.015 eV/Å or for 150 steps, whichever comes first. Each hop is first relaxed halfway along, in up to 5 of the roomiest ways past the atoms in between. Only hops that may bear on a barrier, and a few more, get a band, by one of those ways. Another way gets one only if its middle lies below that band's top, so a lower way can be missed. A band starts with 5 to 9 images between its ends, and has springs of 1 eV/Å² and the improved tangent. FIRE moves it to 0.3 eV/Å or for 25 steps, and then, with its top image climbing and looser limits for the others, to 0.04 eV/Å or for 80 steps. A band that passes a resting place is split there. A top image that hasn't settled is then moved on its own, by BFGS. A hop is given up if its ends relax to other places, if over 0.12 eV/Å is left on its top image, or if an atom jumps over 2.2 Å between images. In a larger cell BFGS relaxes each form and saddle to 0.01 eV/Å or for 110 steps, with a saddle kept from moving along its unstable mode, or along its band if none is found. It counts as lost there if its fastest atom's distance to one of its 4 nearest neighbours changes by over 0.3 Å. Any band still running 120 minutes into the search is stopped, and so is any relaxation at 180 minutes.", "Fixed settings of the denser bands in PET-MAD: up to 12 hops that still have no saddle, and may decide the easiest path or the barrier that was asked for, get such bands from two starts, and keep the lower. Those have 7 to 35 images between their ends, whatever number the run has set, and springs of 5 eV/Å². FIRE moves them whole for up to 250 steps, and only then do their top images climb, by BFGS. They are given up 220 minutes into the search, and in this potential the search's other two limits on time are 180 minutes longer than usual.", "Fixed settings of DFT's correction of a hop: it takes up to 10 quasi-Newton steps, which start from the potential's force constants and move no atom over 0.2 Å. They end once the next is predicted to change the energy by under 0.02 eV, or 0.06 after the last that is allowed, and that change is added. A saddle whose first forces reach 0.15 eV/Å (rms) is also tested by a step off it, if any step is left.", "The values leave out spin–orbit coupling.", "The remaining notes are on the crystal's structure and ground state.", "The gap in r²SCAN is typically 20 to 30% too narrow, by our tests."], "caution": "Some of these results are doubtful; see the notes after them.", "structure": {"cell": {"a": 7.483, "b": 10.4, "c": 7.713}, "sites": [["Sr", "4a", 0, 0, 0], ["Sr", "4c", 0.25, 0.25, 0.25], ["Sb", "4b", 0, 0, 0.5], ["Sb", "4d", 0.25, 0.25, 0.75], ["O", "4e", 0, 0.25, 0.8467], ["O", "8h", 0, 0.0913, 0.2819], ["O", "16j", 0.203, 0.1188, 0.5695]], "relaxed_in": "r²SCAN", "starting_structure": "a calculated one from the Materials Project"}, "values": {"barrier_in_all_three_directions_eV": 0.88, "hops_calculated_in_DFT": [{"between": "O2 and O3", "length_Å": 2.9, "saddle_above_the_lowest_form_eV": 0.51}, {"between": "O3 and O3", "length_Å": 2.87, "direction": "in the ac plane", "saddle_above_the_lowest_form_eV": 0.66}, {"between": "O2 and O3", "length_Å": 2.7, "saddle_above_the_lowest_form_eV": 0.72}, {"between": "O3 and O3", "length_Å": 2.73, "direction": "along b", "saddle_above_the_lowest_form_eV": 0.88}, {"between": "O3 and O1", "length_Å": 2.96, "saddle_above_the_lowest_form_eV": 1.12}, {"between": "O3 and O1", "length_Å": 2.69, "saddle_above_the_lowest_form_eV": 1.18}], "energy_above_the_lowest_form_eV": {"O2": 0.0, "O3": 0.15, "O1": 0.8}, "neighbours_of_the_moving_ion": {"at_the_limiting_saddle": "1 Sb at 1.87 Å and 1 Sr at 2.52 Å", "nearest_other_atom_there": "O at 2.62 Å", "nearest_Sb_there_had_they_not_moved": "1.71 Å", "nearest_Sb_when_it_is_on_its_lattice_site": "2 at 1.98 to 2.03 Å"}, "by_the_learned_potential_alone": {"barrier_in_all_three_directions_without_size_correction_eV": null, "energies_along_the_limiting_hop_without_size_correction_eV": [0.18, 0.66, 1.35, 1.63, 1.35, 0.65, 0.18], "limiting_hop_bows_by_Å": 0.2}}, "ground_state": {"method": "r²SCAN", "program": "dft", "energy_above_hull_meV_per_atom": 0, "magnetic_order": "none"}, "notes_on_the_results": {"notes": ["As the potential relaxes it in this supercell, without DFT, the vacancy is lowest at O2. It is 0.18 eV higher at O3 and 0.48 eV higher at O1.", "The barrier isn't corrected for the strain between the defect and its periodic copies, which is often worth 0.1 eV. The potential's correction, from a cell of 176 atoms (12.9 Å), wasn't applied, since the potential misses r²SCAN's energy for a form or saddle here by over 0.2 eV. With the larger cell's energies, the potential's own barrier would go from 1.63 to 1.10 eV. No elastic band was run there, and its forms and saddles were only relaxed again, so one of them may have turned into another.", "On the potential's vacancy and saddle, r²SCAN found forces of 0.49 eV/Å (rms). Relaxing them in r²SCAN moved atoms by up to 0.42 Å. That took 5 steps for the vacancy and 1 step for the saddle.", "Of 20 candidate hops, the potential has a finished band for 9. With no correction for the cell's size, it has the limiting hop's top at 1.63 eV. The lowest hops that this calculation left to the potential are one from O3 to O3, of 3.04 Å along a, with its top at 1.82 eV; one from O3 to O3, of 2.69 Å in the bc plane, at 2.11 eV; one from O2 to O2, of 3.30 Å along b, at 2.24 eV. Those with no finished band include one from O2 to O3, of 3.52 Å, whose roughly relaxed middle lies at 2.94 eV.", "The easiest path, which crosses the crystal along a, takes 0.66 eV, by a calculation that rests partly on structures which only the potential relaxed.", "The potential's own barrier has no value, since the top of a hop that may decide the barrier changes from 1.40 to 0.86 eV between supercells of 88 and 176 atoms. Taken as they stand, its energies give 1.63 eV in this supercell."]}, "run_times": {"this_property": ["The learned potential PET-MAD, relaxations and nudged elastic bands for a vacancy's hops, then single points of the smaller cell in PET-OMat (87 atoms, at least 9 paths, minima and saddles relaxed again with 175 atoms): 10 min on 16 vCPUs (AMD EPYC).", "The learned potential PET-MAD, finite-difference Hessian to precondition DFT's steps, 9 runs (87 atoms): 67 s to 2.5 min each on 4 vCPUs, summing to 17 min.", "r²SCAN single point, 40 runs (87 atoms, 1 k-point, charged cell): 29 to 54 s each on 4 vCPUs (Intel Xeon), summing to 28 min.", "Together these used 5.7 vCPU-hours."]}}